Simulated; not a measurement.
{"material": "amorphous SiO₂/largely crystalline HfO₂ with an oxide layer of 75% Pr and 25% Gd", "family": "dipole layers between amorphous silica and largely crystalline hafnia", "design": {"dopant": "Pr", "codopant": "Gd", "share": 25}, "added_cations_1e14_per_cm2": {"Gd": 1.81, "Pr": 5.44}, "method": "Learned potentials made this structure. NEP89 quenched the two films, and PET-MAD relaxed them, and then, with every mass set to 25 u, melted the middle of the stack at 5000 K, held it at 3200 K for 4.5 ps, cooled it to 1400 K in 9 ps and then to 100 K, and relaxed it. r²SCAN in VASP at 420 eV (PAW, Γ point, dipole correction) then relaxed it for up to 12 steps, towards 0.12 eV/Å. Atoms tagged 0 stayed where the potentials put them, and those tagged 2 moved as one body. A threshold shift is the vacuum step of a blank, which is the same stack with a layer of HfO₂, less this stack's. The learned potential is poor for open 4f shells, so it melted Y in place of Gd, and only the DFT relaxation tells the two apart. There Gd is trivalent, with its 4f electrons held in the core, so their levels are left out of the gap. The learned potential is poor for open 4f shells, so it melted La in place of Pr, and only the DFT relaxation tells the two apart. There Pr is trivalent, with its 4f electrons held in the core, so their levels are left out of the gap. Our DFT code has no PAW file of Eu, Gd or Yb with 4f in the core, so VASP calculated these cells. The undoped ones are our DFT code's.", "check_against_measurements": "This method missed its check: for six elements, differences between mean shifts were 0.32 V off, where 0.25 was allowed and predicting no change gives 0.44. That supports a large change's direction, and not its size. The other quantities are unchecked. Measured with Gd alone, in other stacks: about −0.35 V from a cap of unknown dose, though +0.11 V without the gate's silicon overlayer (Caraveo-Frescas et al., Applied Physics Letters, 2012). No measured shift was compared for Pr.", "limits": "There is no silicon channel, gate metal or fixed charge, and the layer was put at the interface by hand. The potentials have no explicit long-range electrostatics. PET-MAD's energies favour large dipoles more than r²SCAN's do, so it probably exaggerates differences between layers. The slab's free faces can set its gap. The melt's height is fixed by an assumed volume for each oxide, which the added thickness mostly repeats.", "note": "This is one small glass. Its step scatters from glass to glass by 0.6 to 1.2 V, depending on the layer, so only the mean of many is a prediction. A state's shares are of its weight inside VASP's PAW spheres, and another division would give other shares.", "caution": "Some of these results are doubtful; see the notes after them.", "zero_of_the_shifts": "The blank only adds HfO₂ to HfO₂, which should shift nothing, yet its vacuum step lies 0.26 ± 0.05 V from that of the stack with no layer, for an unknown cause. So the zero of these shifts is unsure by about that much, and those from the blank were mostly more negative than the measured ones.", "threshold_shift_of_all_cells_V": {"mean": -0.551, "standard_error": 0.065, "cells": 128, "mean_from_the_stack_with_no_layer": -0.287}, "r2SCAN": {"vacuum_step_hafnia_less_silica_eV": -0.677, "slab_gap_eV": 3.947, "highest_filled_state_shares": {"O": 0.91, "Si": 0.0, "Hf": 0.02, "Pr": 0.03, "Gd": 0.03}, "lowest_empty_state_shares": {"O": 0.15, "Si": 0.0, "Hf": 0.84, "Pr": 0.02, "Gd": 0.0}, "threshold_shift_V": -1.003, "largest_force_left_eV_per_angstrom": 0.484, "dopants": {"Gd": {"effective_coordination_number": 3.98, "oxygen_bond_angstrom": 2.212, "share_of_its_oxygens_on_Si": 0.43, "share_of_its_oxygens_on_Hf": 0.29}, "Pr": {"effective_coordination_number": 5.26, "oxygen_bond_angstrom": 2.399, "share_of_its_oxygens_on_Si": 0.29, "share_of_its_oxygens_on_Hf": 0.62}}, "Si_O_Si_bridges": 44, "oxygens_on_one_Si": 8, "O_O_bonds": 0}, "structure_from_the_learned_potentials": {"cell_angstrom": [10.5, 10.5, 30.0], "elements": "O O Si O O Si O Si Si O O O Si O O O O O O O O O O Si O O O O O Si Si O Si Si O O O O Si O O O O Si Si O Si Si Si O O Si Si O Si O O O Si O O O Si O Si O O Si O O O Si O O Hf O O O Hf O Hf O O O O O O Hf O O Hf O O O O O Hf O Hf O Hf O Hf O Hf Hf O Hf Hf Hf O Hf O O Hf O O Hf O Hf O Hf O O O O O O O O Hf Hf O Hf O O O O Hf O Hf O O O Pr Pr O O O Pr O O Pr O O O O Gd Gd Pr O O Pr O", "tags": "10111001000001111011110001100110010111100010001010000010110100100001101012122121121112211211112112221122221222212121212211221221111211122221121211111111111111111111", "positions_angstrom": [[6.497, 7.825, 14.365], [4.267, 9.809, 9.028], [1.602, 1.039, 12.041], [10.46, 0.526, 15.399], [0.828, 10.417, 12.924], [1.011, 0.326, 6.981], [6.202, 9.382, 7.108], [7.714, 0.285, 12.243], [4.406, 6.244, 7.449], [1.91, 1.123, 5.879], [3.037, 5.492, 7.84], [6.726, 3.792, 5.42], [10.164, 8.204, 6.868], [1.136, 6.482, 10.126], [8.785, 0.751, 13.372], [2.275, 0.523, 10.65], [8.936, 3.748, 11.51], [7.624, 4.59, 7.838], [2.696, 8.532, 10.598], [6.423, 9.988, 12.858], [2.747, 1.727, 12.913], [0.429, 2.096, 11.607], [8.337, 10.475, 8.098], [10.288, 6.881, 9.409], [7.386, 8.302, 9.147], [2.063, 4.058, 9.642], [8.378, 9.773, 11.138], [5.408, 3.419, 7.702], [9.9, 5.67, 8.404], [3.108, 7.598, 11.887], [6.089, 8.376, 12.904], [10.489, 1.35, 7.686], [3.357, 1.663, 6.406], [1.893, 5.227, 10.752], [8.288, 2.269, 6.766], [1.051, 4.581, 11.983], [3.197, 5.975, 11.424], [3.111, 6.078, 15.101], [7.999, 8.264, 10.649], [9.252, 4.658, 5.916], [2.946, 2.609, 7.687], [0.332, 9.541, 6.255], [4.546, 8.054, 12.498], [2.288, 4.052, 8.015], [7.985, 3.82, 6.448], [8.599, 2.178, 9.402], [7.867, 2.859, 10.662], [4.647, 9.438, 7.487], [2.732, 9.884, 9.619], [0.233, 6.815, 6.233], [1.908, 10.267, 8.205], [6.268, 4.406, 8.691], [8.918, 1.454, 8.004], [4.84, 5.424, 6.084], [10.356, 3.45, 12.278], [10.433, 8.205, 8.482], [2.072, 7.589, 13.142], [6.632, 3.812, 10.144], [7.622, 9.087, 7.761], [9.24, 7.224, 10.589], [4.16, 0.255, 6.634], [5.475, 5.844, 8.658], [10.063, 10.339, 13.977], [4.175, 7.852, 7.24], [10.364, 5.351, 6.871], [8.543, 8.26, 6.708], [1.026, 4.237, 7.014], [2.038, 7.321, 14.789], [0.633, 6.588, 15.302], [4.233, 2.712, 5.49], [7.223, 1.672, 11.556], [5.255, 3.833, 6.105], [5.704, 2.393, 18.913], [6.731, 0.747, 24.52], [7.072, 2.496, 20.453], [6.734, 4.247, 24.53], [1.48, 0.745, 24.52], [8.297, 9.856, 18.688], [2.776, 9.488, 24.151], [0.538, 9.874, 18.709], [7.252, 6.027, 20.531], [9.501, 2.495, 22.761], [5.635, 0.769, 20.92], [0.475, 2.414, 18.929], [5.65, 7.507, 20.623], [9.173, 7.747, 24.572], [6.779, 5.994, 22.568], [5.326, 2.54, 16.55], [5.697, 4.386, 20.757], [6.776, 9.497, 22.563], [4.354, 4.145, 19.275], [0.368, 0.728, 20.947], [2.927, 7.8, 20.583], [3.427, 5.976, 18.867], [6.78, 2.503, 22.566], [0.451, 7.766, 20.827], [9.605, 4.178, 19.152], [1.528, 5.991, 22.568], [2.778, 2.491, 24.154], [6.732, 7.748, 24.521], [7.107, 9.56, 20.439], [0.36, 4.214, 20.883], [8.027, 9.494, 24.146], [4.248, 9.49, 22.761], [0.114, 0.745, 23.046], [8.028, 2.493, 24.15], [5.033, 3.564, 14.861], [8.028, 5.994, 24.153], [2.777, 5.989, 24.156], [0.113, 7.744, 23.047], [3.921, 7.741, 24.578], [4.365, 0.756, 19.217], [3.926, 4.239, 24.58], [5.375, 7.608, 17.312], [5.362, 7.741, 23.05], [8.292, 5.768, 18.834], [4.25, 5.991, 22.767], [9.64, 0.826, 19.327], [1.48, 7.741, 24.523], [0.117, 4.244, 23.051], [2.88, 4.265, 20.731], [1.738, 9.487, 20.392], [9.172, 0.741, 24.572], [9.499, 9.495, 22.755], [9.913, 4.088, 17.056], [3.92, 0.736, 24.574], [1.53, 2.501, 22.567], [7.091, 1.847, 16.174], [3.173, 2.538, 18.878], [2.883, 0.733, 20.646], [4.378, 7.886, 19.033], [5.367, 4.243, 23.054], [5.117, 4.399, 17.42], [1.769, 2.518, 20.471], [8.198, 0.763, 20.81], [4.253, 2.494, 22.767], [1.526, 9.492, 22.564], [9.176, 4.242, 24.574], [5.362, 0.741, 23.048], [8.18, 7.837, 20.538], [1.829, 6.055, 20.457], [1.483, 4.244, 24.529], [2.415, 2.843, 15.923], [9.5, 5.994, 22.764], [2.991, 3.67, 13.884], [6.757, 9.503, 16.717], [8.442, 2.464, 18.91], [0.642, 5.761, 18.824], [5.711, 9.626, 18.968], [5.602, 5.903, 15.65], [6.985, 7.648, 11.745], [10.253, 3.486, 13.868], [9.623, 7.767, 18.571], [2.282, 8.7, 15.6], [8.207, 4.194, 20.789], [8.363, 7.928, 16.647], [7.773, 5.098, 15.134], [8.753, 3.192, 15.457], [8.953, 6.982, 14.834], [1.989, 0.285, 16.505], [4.437, 0.786, 17.041], [3.154, 9.534, 18.742], [1.574, 4.785, 16.812], [9.511, 8.845, 14.004]]}, "structure_after_r2SCAN": {"cell_angstrom": [10.5, 10.5, 30.0], "elements": "O O Si O O Si O Si Si O O O Si O O O O O O O O O O Si O O O O O Si Si O Si Si O O O O Si O O O O Si Si O Si Si Si O O Si Si O Si O O O Si O O O Si O Si O O Si O O O Si O O Hf O O O Hf O Hf O O O O O O Hf O O Hf O O O O O Hf O Hf O Hf O Hf O Hf Hf O Hf Hf Hf O Hf O O Hf O O Hf O Hf O Hf O O O O O O O O Hf Hf O Hf O O O O Hf O Hf O O O Pr Pr O O O Pr O O Pr O O O O Gd Gd Pr O O Pr O", "tags": "10111001000001111011110001100110010111100010001010000010110100100001101012122121121112211211112112221122221222212121212211221221111211122221121211111111111111111111", "positions_angstrom": [[6.123, 7.847, 14.219], [4.267, 9.809, 9.028], [1.527, 0.767, 12.059], [10.395, 0.122, 15.164], [0.526, 10.133, 12.599], [1.011, 0.326, 6.981], [6.202, 9.382, 7.108], [7.583, 0.302, 12.162], [4.406, 6.244, 7.449], [1.91, 1.123, 5.879], [3.037, 5.492, 7.84], [6.726, 3.792, 5.42], [10.164, 8.204, 6.868], [1.075, 6.383, 10.16], [8.666, 0.783, 13.292], [2.306, 0.419, 10.677], [8.997, 3.655, 11.554], [7.624, 4.59, 7.838], [2.575, 8.403, 10.346], [6.267, 10.018, 12.715], [2.608, 1.175, 13.138], [0.546, 2.019, 11.659], [8.337, 10.475, 8.098], [10.288, 6.881, 9.409], [7.386, 8.302, 9.147], [2.051, 3.987, 9.626], [8.284, 9.827, 11.056], [5.408, 3.419, 7.702], [9.9, 5.67, 8.404], [3.045, 7.517, 11.638], [5.918, 8.41, 12.742], [10.489, 1.35, 7.686], [3.357, 1.663, 6.406], [1.89, 5.152, 10.73], [8.288, 2.269, 6.766], [1.122, 4.484, 11.991], [3.254, 5.895, 11.231], [3.0, 5.662, 14.575], [7.987, 8.279, 10.648], [9.252, 4.658, 5.916], [2.946, 2.609, 7.687], [0.332, 9.541, 6.255], [4.429, 8.129, 12.181], [2.288, 4.052, 8.015], [7.985, 3.82, 6.448], [8.599, 2.178, 9.402], [7.875, 2.868, 10.661], [4.647, 9.438, 7.487], [2.72, 9.844, 9.574], [0.233, 6.815, 6.233], [1.908, 10.267, 8.205], [6.268, 4.406, 8.691], [8.918, 1.454, 8.004], [4.84, 5.424, 6.084], [10.434, 3.354, 12.312], [10.433, 8.205, 8.482], [1.973, 7.45, 12.842], [6.668, 3.864, 10.156], [7.622, 9.087, 7.761], [9.241, 7.25, 10.592], [4.16, 0.255, 6.634], [5.475, 5.844, 8.658], [9.845, 10.138, 13.745], [4.175, 7.852, 7.24], [10.364, 5.351, 6.871], [8.543, 8.26, 6.708], [1.026, 4.237, 7.014], [2.001, 6.987, 14.428], [0.545, 6.366, 14.896], [4.233, 2.712, 5.49], [7.117, 1.714, 11.507], [5.255, 3.833, 6.105], [5.529, 2.128, 18.385], [6.588, 0.506, 23.94], [6.924, 2.259, 19.896], [6.591, 4.005, 23.95], [1.337, 0.504, 23.941], [8.159, 9.632, 18.165], [2.632, 9.246, 23.572], [0.41, 9.621, 18.162], [7.086, 5.792, 19.981], [9.358, 2.253, 22.181], [5.512, 0.541, 20.383], [0.332, 2.193, 18.355], [5.489, 7.236, 20.135], [9.029, 7.505, 23.993], [6.636, 5.752, 21.988], [5.021, 2.281, 16.121], [5.546, 4.128, 20.209], [6.633, 9.255, 21.983], [4.183, 3.909, 18.764], [0.214, 0.498, 20.37], [2.749, 7.547, 20.069], [3.292, 5.735, 18.393], [6.637, 2.262, 21.986], [0.292, 7.509, 20.25], [9.42, 3.946, 18.616], [1.385, 5.75, 21.988], [2.635, 2.249, 23.574], [6.589, 7.507, 23.942], [6.993, 9.349, 19.905], [0.204, 3.987, 20.314], [7.884, 9.252, 23.567], [4.105, 9.248, 22.181], [-0.029, 0.503, 22.467], [7.885, 2.251, 23.571], [5.247, 3.299, 14.372], [7.885, 5.752, 23.574], [2.633, 5.747, 23.576], [-0.03, 7.502, 22.468], [3.778, 7.499, 23.998], [4.223, 0.494, 18.748], [3.783, 3.998, 24.0], [5.283, 7.307, 16.932], [5.219, 7.5, 22.471], [8.148, 5.546, 18.305], [4.107, 5.75, 22.188], [9.497, 0.596, 18.756], [1.336, 7.499, 23.944], [-0.026, 4.003, 22.471], [2.706, 4.015, 20.186], [1.58, 9.23, 19.852], [9.029, 0.5, 23.992], [9.356, 9.254, 22.175], [9.548, 3.78, 16.537], [3.777, 0.494, 23.994], [1.387, 2.259, 21.987], [6.779, 1.413, 15.776], [3.045, 2.269, 18.376], [2.721, 0.478, 20.123], [4.227, 7.626, 18.573], [5.224, 4.002, 22.475], [5.034, 4.166, 16.952], [1.614, 2.271, 19.906], [8.071, 0.544, 20.257], [4.11, 2.252, 22.187], [1.383, 9.25, 21.984], [9.033, 4.001, 23.994], [5.219, 0.5, 22.468], [8.01, 7.593, 19.993], [1.667, 5.792, 19.87], [1.34, 4.002, 23.949], [2.821, 2.675, 15.553], [9.357, 5.752, 22.184], [3.248, 3.313, 13.46], [6.582, 9.323, 16.278], [8.285, 2.22, 18.382], [0.502, 5.471, 18.186], [5.55, 9.364, 18.511], [5.449, 5.716, 15.273], [6.93, 7.651, 11.697], [10.305, 3.393, 13.9], [9.456, 7.531, 18.102], [2.372, 8.262, 15.323], [8.042, 3.961, 20.228], [8.285, 7.714, 16.15], [7.548, 4.988, 14.613], [8.256, 2.956, 14.978], [8.867, 6.752, 14.382], [1.98, -0.172, 16.137], [4.292, 0.429, 16.606], [3.004, 9.276, 18.251], [1.187, 4.337, 16.123], [9.054, 8.763, 13.596]]}, "notes_on_the_results": {"known_limit": "Where our DFT code holds a lanthanide's 4f shell in the core, it uses pslibrary's PAW files with an added f projector. That projector was set by agreement with VASP, so a repeat in VASP isn't wholly independent. "}, "run_times": ["melt and quench of 2 cells with the learned potential PET-MAD, 64 runs (164 atoms): 1,934 to 5,823 s each on 4 vCPUs (AMD EPYC, Intel Xeon).", "r²SCAN relaxation in VASP, 128 runs (164 atoms): 898 to 4,539 s each on 16 vCPUs (AMD EPYC, Intel Xeon).", "HSE06 single point in VASP, 4 runs (164 atoms): 1,324 to 2,390 s each on 16 vCPUs (AMD EPYC, Intel Xeon)."]}